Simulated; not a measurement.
{"property": "XPS core-level shifts at a defect", "host": "anatase TiO₂", "formula": "TiO2", "space_group": "I4_1/amd", "defect": "Al on a site of Ti next to Y on a site of Ti", "symbol": "Al_Ti–Y_Ti(0)", "charge": 0, "series": ["Core-level shifts of Al in anatase TiO₂", "Core-level shifts of Y in anatase TiO₂", "Core-level shifts of the host's atoms around a guest on a site of Ti next to Y on a site of Ti in anatase TiO₂"], "method": "Every value is calculated by DFT, and not measured, in the plane-wave PAW program VASP 6.6.1. The cell has 162 sites, on a lattice from r²SCAN in our DFT code, with one mean-value k-point, a cutoff of 410 eV and the PAW files Al_GW, O, Ti_sv and Y_sv. The start is the lowest state of this charge in an earlier search of many sites, shapes and spins, in r²SCAN and HSE06. Its relaxation is in the meta-GGA r²SCAN, as a closed shell. That state's bonds, charges and core levels are used to choose at most three atoms, within 5.5 Å of the defect. On that structure, r²SCAN, the screened hybrid HSE06 and the GGA PBEsol give each one's binding energy as the difference of two total energies (ΔSCF), without and with a whole core hole. Its electron leaves the cell, the valence electrons relax, and the atoms and the other core electrons are held. The hole has no spin, and there is no spin–orbit coupling. Such an energy holds a constant of the PAW file, so only its shift is given, from a reference in the same supercell. Our own code aligns each cell with the perfect one by its far atoms' core levels, and takes out the potential of a charged defect's images, as Kumagai and Oba's point charges (Phys. Rev. B 89, 195205) in the crystal's calculated static permittivity. Bader charges are from critic2, with the smooth valence density summed in the whole density's basins, so they can differ from all-electron ones. The warm-ups start from neutral atoms' density, which in a charged cell draws a harmless warning from VASP's mixer (BRMIX).", "definitions": "A positive shift is to a higher binding energy. It's that between two peaks of one sample, with one Fermi level, in the limit of few defects. A defect that moves the Fermi level also moves all the peaks together, which isn't counted. A charged defect's own potential is counted, with no screening by free carriers or by a nearby defect of the other sign. The initial-state part is from the Kohn–Sham core level in the ground state, and the screening part is the rest, which is negative where the electrons screen the hole better than at the reference. The final state is the one that an SCF with a closed shell reached, and there are no satellites, widths or intensities. Few atoms lie beside a dilute defect, so a shift doesn't show that its peak could be seen. A small v is a vacancy.", "lab_check": "This method missed its lab check, whose mark was a mean miss of 25%. On 36 shifts of a host's atom with one or two known bonds changed, r²SCAN's mean miss was 0.63 eV, or 56% of the measured shifts' mean size (59% in HSE06 and 52% in PBEsol). Of the 34 that were measured at 0.3 eV or more, it gave 33 the right sign and 1 almost no shift, but it gave the smaller shift of Si–H in silicon the wrong sign. All are lines of O, C, Si, Ge or As, so no metal's line was checked, and none was measured at a lone defect in a bulk crystal. They are of the same bond at a surface, at an interface or in a film, where its strain, screening and charge differ. Our shift was too large in 13 of the 14 where our defect was charged (mostly O–H), and too small in 15 of the 22 where it was neutral. On 6 shifts between two forms of a guest, mostly in heavily doped or implanted samples, r²SCAN's mean miss was 2.55 eV (89%), with every sign right. Most of that miss is from two shifts in SiO₂ between forms of opposite charge, which it made about 2.5 times too large.", "known_error": "In our tests in r²SCAN, a cell about twice as large moved 35 shifts at 16 charged defects by a mean 0.02 eV (1.5% of their mean size) and at most 0.08, and 12 shifts at 6 neutral ones by a mean 0.04 eV (6%) and at most 0.15, at a deep defect in silicon. A cutoff of 600 eV with harder PAW files for the light elements moved 20 shifts by a mean 0.01 eV (0.7%). Like atoms' core levels in the perfect cells differ by up to 0.04 eV, and mostly by under 0.01, so a shift of under 0.1 eV means little. Searching 61 defects again, with three times the random moves, found a lower state at 7 of their 183 stable charges (4%).", "notes": ["In our tests on a few gas molecules, the frozen core of this PAW file for Al put two Al 2p shifts a mean 0.15 eV (12%) off all-electron ΔSCF's in PySCF."], "lines": [{"line": "Al 2p", "atom": "Al1", "which": "the defect's own Al", "neighbours_in_r²SCAN": "6 O at 1.80 to 2.02 Å", "Bader_charge_in_r²SCAN_e": 2.52, "against": "the line of Al_Ti(-1) in the same crystal", "shift_eV": {"r²SCAN": 0.37, "HSE06": 0.4, "PBEsol": 0.35}, "agreement_between_methods": "The three methods agree on the sign. They span 0.05 eV, or 13% of their mean size.", "parts_in_r²SCAN_eV": {"initial_state": 0.3, "screening": 0.07}, "alignment_and_images_included_in_r²SCAN_eV": 0.07, "reference_sites_in_r²SCAN": [{"neighbours": "6 O at 1.90 to 1.92 Å", "Bader_charge_e": 2.52}]}, {"line": "Y 3d", "atom": "Y2", "which": "the defect's own Y", "neighbours_in_r²SCAN": "6 O at 2.11 to 2.28 Å", "Bader_charge_in_r²SCAN_e": 2.23, "against": "the line of Y_Ti(-1) in the same crystal", "shift_eV": {"r²SCAN": 0.78, "HSE06": 0.83, "PBEsol": 0.72}, "agreement_between_methods": "The three methods agree on the sign. They span 0.11 eV, or 14% of their mean size.", "parts_in_r²SCAN_eV": {"initial_state": 0.82, "screening": -0.04}, "alignment_and_images_included_in_r²SCAN_eV": 0.04, "reference_sites_in_r²SCAN": [{"neighbours": "6 O at 2.12 to 2.24 Å", "Bader_charge_e": 2.21}]}, {"line": "O 1s", "atom": "O7", "which": "the O whose bonds the defect changes most, or one of several such, which is on or near a site of its own, 1.9 Å from the nearest part of the defect", "neighbours_in_r²SCAN": "1 O at 1.50 Å, 1 Al at 1.90 Å, 1 Ti at 2.13 Å and 1 Y at 2.28 Å", "Bader_charge_in_r²SCAN_e": -0.81, "against": "the line of O in the perfect crystal", "note": "With the hole the lowest empty level lies only 0.16 eV in PBEsol above the highest filled one, at this k-point. So some charge may have fallen towards that hole, or another final state may lie close by, and this shift is less sure.", "shift_eV": {"r²SCAN": 2.78, "HSE06": 2.94, "PBEsol": 2.62}, "agreement_between_methods": "The three methods agree on the sign. They span 0.32 eV, or 12% of their mean size.", "parts_in_r²SCAN_eV": {"initial_state": 2.22, "screening": 0.56}, "alignment_and_images_included_in_r²SCAN_eV": -0.02, "reference_sites_in_r²SCAN": [{"neighbours": "3 Ti at 1.93 to 1.99 Å", "Bader_charge_e": -1.16}]}], "structure_in_r²SCAN": {"shape": "One Al lies 0.30 Å from a 6-fold site of Ti, with 6 O at 1.80 to 2.02 Å. One Y lies on a 6-fold site of Ti, with 6 O at 2.11 to 2.28 Å. Those two atoms are 3.87 Å apart. Of the host's other atoms, these have drawn together: O–O from 2.46 to 1.50 Å.", "largest_force_eV_per_Å": 0.03, "nearest_and_most_shifted_atoms": {"columns": "atom, x, y and z (Å from the defect's middle), Bader charge (e), and initial-state shift (eV; Al 2p, O 1s, Ti 2p and Y 3d) from its own site in the perfect crystal, or for one of the defect's own atoms from its reference", "rows": ["Al1 1.932 -0.001 -0.135 +2.52 +0.30", "Y2 -1.932 0.001 0.135 +2.23 +0.82", "O3 3.611 -0.005 0.503 -1.31 +0.02", "O4 1.705 -0.004 -1.944 -1.31 -0.26", "O5 1.770 -1.851 -0.362 -1.27 -0.27", "O6 1.768 1.850 -0.371 -1.27 -0.25", "O7 0.260 0.000 0.772 -0.81 +2.22", "O8 1.354 0.009 1.796 -0.71 +2.08", "O9 -2.026 -2.020 -0.474 -1.20 -0.25", "O10 -2.034 2.023 -0.478 -1.20 -0.24", "O11 -4.037 -0.008 0.582 -1.19 -0.16", "O12 -2.091 -0.006 2.328 -1.20 -0.12", "O13 -2.064 0.001 -2.126 -1.19 -0.30", "Ti14 1.693 -1.888 -2.363 +2.32 -0.07", "Ti15 1.678 1.884 -2.369 +2.32 -0.09", "Ti16 -0.337 0.003 2.815 +2.25 -0.51", "O17 5.510 -0.009 2.101 -1.12 +0.45"]}, "references": {"Al_Ti(-1)": "One Al lies on a 6-fold site of Ti, with 6 O at 1.90 to 1.92 Å.", "Y_Ti(-1)": "One Y lies on a 6-fold site of Ti, with 6 O at 2.12 to 2.24 Å."}, "primitive_cell_Å": ["-3.7775 0.0000 0.0000", "0.0000 -3.7775 0.0000", "1.8888 1.8888 4.7904"], "supercell_matrix": [[2, -1, 2], [1, -2, -2], [4, 1, 1]], "nearest_image_Å": 12.8}, "run_times": ["r²SCAN relaxation in VASP, with core levels and a triplet's single point, 3 runs (162 atoms): 797 to 2,747 s each on 16 vCPUs (AMD EPYC, Intel Xeon).", "r²SCAN relaxation of the perfect cell in VASP, with core levels and Bader charges (162 atoms): 393 s on 16 vCPUs (AMD EPYC).", "r²SCAN single point in VASP, and its Bader charges in critic2, 4 runs (162 atoms): 324 to 612 s each on 16 vCPUs (AMD EPYC, Intel Xeon).", "r²SCAN single points without a core hole and with each, in VASP, from a semilocal warm-up, 4 runs (162 atoms): 614 to 1,460 s each on 16 vCPUs (AMD EPYC, Intel Xeon).", "HSE06 single point without a core hole, in VASP, from a semilocal warm-up, 4 runs (162 atoms): 1,443 to 3,494 s each on 16 vCPUs (AMD EPYC, Intel Xeon).", "HSE06 single point with a core hole, in VASP, from a semilocal warm-up, 6 runs (162 atoms): 1,610 to 3,924 s each on 16 vCPUs (AMD EPYC, Intel Xeon).", "PBEsol single points without a core hole and with each, in VASP, from a semilocal warm-up, 4 runs (162 atoms): 368 to 1,138 s each on 16 vCPUs (AMD EPYC, Intel Xeon).", "PBEsol single point without a core hole, in VASP, from a semilocal warm-up (162 atoms): 159 s on 16 vCPUs (AMD EPYC)."]}